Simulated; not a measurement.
{"material": "amorphous SiO₂/largely crystalline HfO₂ with an oxide layer of 75% Li and 25% Y", "family": "dipole layers between amorphous silica and largely crystalline hafnia", "design": {"dopant": "Y", "codopant": "Li", "share": 75}, "added_cations_1e14_per_cm2": {"Li": 5.44, "Y": 1.81}, "method": "Learned potentials made this structure. NEP89 quenched the two films, and PET-MAD relaxed them, and then, with every mass set to 25 u, melted the middle of the stack at 5000 K, held it at 3200 K for 4.5 ps, cooled it to 1400 K in 9 ps and then to 100 K, and relaxed it. r²SCAN at 500 eV (PAW, Γ point, dipole correction) then relaxed it for up to 12 steps, towards 0.12 eV/Å. Atoms tagged 0 stayed where the potentials put them, and those tagged 2 moved as one body. The undoped stacks' and crystalline oxides' values were calculated beforehand in the DFT code, with the same PAW files. A threshold shift is the vacuum step of a blank, which is the same stack with a layer of HfO₂, less this stack's.", "check_against_measurements": "This method missed its check: for six elements, differences between mean shifts were 0.32 V off, where 0.25 was allowed and predicting no change gives 0.44. That supports a large change's direction, and not its size. The other quantities are unchecked. No measured shift was compared for Li. Measured with Y alone, in other stacks: −0.14 V for 0.1 nm of its oxide, and −0.22 V for 0.7 nm (Zheng et al., IEEE Transactions on Electron Devices, 2022).", "limits": "There is no silicon channel, gate metal or fixed charge, and the layer was put at the interface by hand. The potentials have no explicit long-range electrostatics. PET-MAD's energies favour large dipoles more than r²SCAN's do, so it probably exaggerates differences between layers. The slab's free faces can set its gap. The melt's height is fixed by an assumed volume for each oxide, which the added thickness mostly repeats.", "note": "This is one small glass. Its step scatters from glass to glass by 0.6 to 1.2 V, depending on the layer, so only the mean of many is a prediction. A state's shares are as the DFT code divides it among the atoms, and another division would give other shares.", "zero_of_the_shifts": "The blank only adds HfO₂ to HfO₂, which should shift nothing, yet its vacuum step lies 0.26 ± 0.05 V from that of the stack with no layer, for an unknown cause. So the zero of these shifts is unsure by about that much, and those from the blank were mostly more negative than the measured ones.", "threshold_shift_of_all_cells_V": {"mean": -0.751, "standard_error": 0.082, "cells": 127, "mean_from_the_stack_with_no_layer": -0.49}, "r2SCAN": {"vacuum_step_hafnia_less_silica_eV": -0.632, "slab_gap_eV": 4.349, "highest_filled_state_shares": {"O": 0.96, "Si": 0.0, "Hf": 0.04, "Li": 0.0, "Y": 0.0}, "lowest_empty_state_shares": {"O": 0.4, "Si": 0.0, "Hf": 0.6, "Li": 0.0, "Y": 0.0}, "threshold_shift_V": -0.539, "largest_force_left_eV_per_angstrom": 0.119, "dopants": {"Li": {"effective_coordination_number": 2.75, "oxygen_bond_angstrom": 1.944, "share_of_its_oxygens_on_Si": 0.57, "share_of_its_oxygens_on_Hf": 0.64}, "Y": {"effective_coordination_number": 5.54, "oxygen_bond_angstrom": 2.297, "share_of_its_oxygens_on_Si": 0.25, "share_of_its_oxygens_on_Hf": 0.83}}, "Si_O_Si_bridges": 43, "oxygens_on_one_Si": 10, "O_O_bonds": 0}, "structure_from_the_learned_potentials": {"cell_angstrom": [10.5, 10.5, 28.0], "elements": "O O O O O Si Si O O O O O O O Si O O Si O O O Si Si Si Si O O Si O O O Si O Si O O O O O O O Si O O O Si O Si O O Si Si O O Si O Si O O Si Si O O O Si O Si O O Si O Si Hf Hf Hf Hf Hf O O O O Hf O O Hf O Hf Hf Hf O O O O Hf O Hf O O O O O O O O O O O O O O O Hf Hf O Hf O Hf O O O Hf O Hf O O O O Hf O Hf O Hf Hf Hf O O O O O O O O O Hf Li Li O O Li O O Y Y O Li O Li Li", "tags": "11101111001111100001111010001011000001101101100001000001001011000110000121212121212221212211122211122221221121121221221211112211111121221221221111111111111111", "positions_angstrom": [[4.451, 9.134, 12.091], [2.608, 7.824, 10.679], [2.275, 4.595, 10.067], [6.349, 4.383, 5.836], [6.86, 9.046, 9.245], [3.746, 7.697, 11.867], [2.851, 3.267, 10.839], [4.946, 6.664, 11.512], [3.03, 7.819, 6.189], [0.044, 4.913, 8.567], [0.018, 0.405, 9.868], [8.918, 4.623, 13.48], [7.815, 0.223, 11.019], [7.139, 5.21, 11.65], [4.679, 10.423, 13.093], [4.617, 9.996, 6.357], [5.6, 1.878, 5.843], [1.66, 4.864, 8.623], [2.139, 3.711, 7.591], [3.004, 7.121, 13.189], [7.299, 7.982, 11.574], [7.44, 4.184, 12.959], [2.492, 8.986, 9.515], [7.954, 4.515, 6.101], [6.502, 6.609, 11.114], [3.749, 8.804, 8.538], [10.024, 2.492, 7.522], [2.183, 3.877, 5.97], [6.266, 2.416, 10.29], [4.959, 3.397, 7.916], [0.709, 0.399, 12.422], [9.516, 5.616, 14.665], [3.728, 3.622, 5.54], [8.817, 10.15, 6.237], [9.662, 0.844, 5.505], [1.021, 2.878, 5.375], [1.15, 9.013, 8.535], [6.209, 4.217, 13.958], [6.586, 6.474, 9.481], [2.187, 6.271, 8.028], [10.413, 6.848, 14.122], [6.926, 1.515, 11.522], [5.723, 0.973, 8.315], [9.311, 8.673, 10.078], [2.467, 10.373, 10.355], [6.803, 7.678, 8.388], [1.872, 5.429, 5.561], [10.202, 9.527, 9.019], [5.679, 7.827, 7.218], [5.933, 0.808, 12.556], [5.149, 3.364, 6.288], [10.038, 2.383, 5.894], [9.385, 9.998, 7.738], [8.171, 4.303, 7.716], [5.798, 0.552, 6.733], [3.737, 2.3, 9.854], [9.48, 3.697, 8.464], [8.848, 3.365, 5.354], [1.478, 2.35, 11.006], [4.233, 8.568, 7.023], [7.819, 9.17, 10.552], [9.028, 3.288, 9.915], [7.244, 10.468, 6.353], [8.555, 5.945, 5.584], [9.135, 7.288, 6.303], [3.656, 3.819, 12.07], [5.136, 2.265, 9.09], [8.223, 7.359, 7.662], [0.26, 7.228, 6.481], [1.817, 6.752, 6.516], [8.934, 8.699, 5.502], [1.198, 0.734, 10.926], [0.826, 1.308, 22.209], [6.749, 4.573, 18.802], [3.42, 3.058, 21.125], [1.98, 8.125, 18.055], [8.669, 6.558, 21.101], [8.234, 1.4, 16.881], [2.304, 4.807, 20.829], [8.4, 6.415, 19.044], [7.549, 4.809, 20.817], [3.382, 4.762, 18.114], [4.791, 3.062, 22.598], [7.233, 10.052, 22.635], [6.085, 1.306, 22.221], [5.864, 0.046, 18.052], [3.421, 6.56, 21.122], [7.248, 1.423, 18.527], [8.667, 10.058, 21.1], [1.978, 3.056, 22.646], [7.666, 4.874, 17.089], [2.087, 7.375, 16.239], [0.248, 1.435, 15.31], [6.086, 4.808, 22.218], [10.035, 3.058, 22.576], [0.83, 4.806, 22.211], [0.597, 2.121, 17.789], [9.449, 9.082, 16.36], [3.22, 2.958, 19.008], [4.83, 1.314, 20.639], [4.831, 8.308, 20.638], [7.234, 6.558, 22.632], [1.976, 6.558, 22.638], [3.379, 9.894, 19.026], [7.55, 8.307, 20.814], [10.078, 1.311, 20.62], [5.909, 2.886, 18.438], [8.444, 3.216, 19.043], [10.078, 8.312, 20.622], [6.887, 7.937, 17.469], [4.845, 9.775, 14.576], [6.087, 8.306, 22.216], [3.523, 8.145, 15.064], [7.234, 3.059, 22.634], [0.83, 8.309, 22.209], [3.164, 6.699, 18.974], [3.419, 10.061, 21.121], [4.79, 10.061, 22.593], [8.186, 6.484, 15.16], [1.975, 10.059, 22.642], [1.764, 0.875, 14.054], [1.453, 4.639, 17.757], [2.319, 1.163, 18.367], [4.087, 8.661, 16.964], [10.036, 6.559, 22.576], [4.79, 6.56, 22.598], [8.612, 10.108, 18.925], [5.228, 8.815, 18.504], [2.015, 9.482, 14.642], [9.992, 0.551, 16.893], [3.358, 4.218, 16.191], [1.439, 3.251, 16.1], [8.667, 3.059, 21.101], [8.927, 8.257, 18.176], [2.302, 1.31, 20.826], [10.078, 4.806, 20.624], [0.174, 7.234, 18.116], [2.305, 8.312, 20.828], [4.828, 4.813, 20.638], [2.855, 1.417, 16.519], [10.034, 10.064, 22.575], [7.549, 1.308, 20.823], [2.089, 3.004, 14.246], [6.498, 6.318, 16.262], [4.572, 0.3, 16.293], [0.657, 8.178, 15.355], [1.031, 9.996, 17.946], [4.9, 6.545, 15.055], [7.378, 4.112, 9.946], [7.774, 2.675, 12.309], [10.281, 4.641, 15.751], [4.01, 4.489, 14.064], [9.879, 4.909, 18.147], [5.311, 5.655, 17.841], [9.812, 2.87, 11.472], [3.47, 0.951, 13.041], [1.143, 7.062, 12.837], [8.867, 8.165, 14.783]]}, "structure_after_r2SCAN": {"cell_angstrom": [10.5, 10.5, 28.0], "elements": "O O O O O Si Si O O O O O O O Si O O Si O O O Si Si Si Si O O Si O O O Si O Si O O O O O O O Si O O O Si O Si O O Si Si O O Si O Si O O Si Si O O O Si O Si O O Si O Si Hf Hf Hf Hf Hf O O O O Hf O O Hf O Hf Hf Hf O O O O Hf O Hf O O O O O O O O O O O O O O O Hf Hf O Hf O Hf O O O Hf O Hf O O O O Hf O Hf O Hf Hf Hf O O O O O O O O O Hf Li Li O O Li O O Y Y O Li O Li Li", "tags": "11101111001111100001111010001011000001101101100001000001001011000110000121212121212221212211122211122221221121121221221211112211111121221221221111111111111111", "positions_angstrom": [[4.332, 9.114, 12.01], [2.541, 7.788, 10.605], [2.273, 4.581, 10.062], [6.349, 4.383, 5.836], [6.859, 9.041, 9.247], [3.645, 7.662, 11.811], [2.81, 3.226, 10.815], [4.871, 6.656, 11.47], [3.03, 7.819, 6.189], [0.044, 4.913, 8.567], [-0.003, 0.403, 9.857], [8.766, 4.601, 13.419], [7.759, 0.172, 11.074], [7.001, 5.141, 11.616], [4.548, 10.333, 13.089], [4.617, 9.996, 6.357], [5.6, 1.878, 5.843], [1.66, 4.864, 8.623], [2.139, 3.711, 7.591], [2.843, 7.098, 13.092], [7.268, 7.92, 11.56], [7.288, 4.131, 12.942], [2.482, 8.993, 9.504], [7.954, 4.515, 6.101], [6.426, 6.571, 11.087], [3.749, 8.804, 8.538], [10.024, 2.492, 7.522], [2.183, 3.877, 5.97], [6.197, 2.354, 10.318], [4.959, 3.397, 7.916], [0.658, 0.363, 12.411], [9.302, 5.613, 14.603], [3.728, 3.622, 5.54], [8.817, 10.15, 6.237], [9.662, 0.844, 5.505], [1.021, 2.878, 5.375], [1.15, 9.013, 8.535], [6.074, 4.17, 13.959], [6.55, 6.464, 9.456], [2.187, 6.271, 8.028], [10.179, 6.85, 14.051], [6.824, 1.44, 11.56], [5.723, 0.973, 8.315], [9.303, 8.668, 10.081], [2.442, 10.369, 10.358], [6.803, 7.678, 8.388], [1.872, 5.429, 5.561], [10.202, 9.527, 9.019], [5.679, 7.827, 7.218], [5.83, 0.715, 12.582], [5.149, 3.364, 6.288], [10.038, 2.383, 5.894], [9.385, 9.998, 7.738], [8.171, 4.303, 7.716], [5.798, 0.552, 6.733], [3.682, 2.274, 9.801], [9.48, 3.697, 8.464], [8.848, 3.365, 5.354], [1.441, 2.329, 10.986], [4.233, 8.568, 7.023], [7.803, 9.133, 10.566], [9.025, 3.285, 9.916], [7.244, 10.468, 6.353], [8.555, 5.945, 5.584], [9.135, 7.288, 6.303], [3.634, 3.728, 12.054], [5.102, 2.248, 9.086], [8.223, 7.359, 7.662], [0.26, 7.228, 6.481], [1.817, 6.752, 6.516], [8.934, 8.699, 5.502], [1.163, 0.718, 10.934], [0.433, 1.16, 22.11], [6.443, 4.432, 18.678], [3.028, 2.91, 21.026], [1.67, 8.006, 17.99], [8.276, 6.41, 21.002], [7.916, 1.271, 16.78], [1.911, 4.658, 20.73], [8.062, 6.278, 18.944], [7.156, 4.661, 20.718], [3.092, 4.624, 18.074], [4.398, 2.914, 22.499], [6.84, 9.904, 22.536], [5.692, 1.158, 22.122], [5.531, -0.1, 18.002], [3.028, 6.412, 21.023], [6.92, 1.285, 18.421], [8.274, 9.91, 21.001], [1.585, 2.907, 22.547], [7.371, 4.733, 16.97], [1.807, 7.254, 16.175], [-0.032, 1.339, 15.193], [5.693, 4.66, 22.119], [9.643, 2.909, 22.477], [0.437, 4.657, 22.112], [0.324, 2.017, 17.661], [9.157, 8.99, 16.279], [2.873, 2.792, 18.896], [4.438, 1.166, 20.54], [4.438, 8.16, 20.539], [6.842, 6.41, 22.533], [1.583, 6.41, 22.539], [3.028, 9.731, 18.925], [7.157, 8.159, 20.715], [9.685, 1.163, 20.521], [5.583, 2.756, 18.302], [8.107, 3.068, 18.944], [9.686, 8.164, 20.522], [6.599, 7.829, 17.376], [4.665, 9.592, 14.532], [5.694, 8.157, 22.117], [3.266, 8.003, 15.016], [6.841, 2.911, 22.535], [0.437, 8.161, 22.11], [2.841, 6.567, 18.888], [3.026, 9.913, 21.022], [4.397, 9.913, 22.494], [7.96, 6.44, 15.121], [1.582, 9.91, 22.543], [1.641, 0.793, 14.122], [1.168, 4.541, 17.713], [2.03, 1.01, 18.219], [3.827, 8.531, 16.89], [9.644, 6.411, 22.477], [4.397, 6.411, 22.499], [8.247, 9.973, 18.841], [4.931, 8.649, 18.44], [1.781, 9.342, 14.566], [9.69, 0.459, 16.765], [3.085, 4.045, 16.176], [1.119, 3.222, 16.019], [8.274, 2.911, 21.002], [8.619, 8.146, 18.08], [1.91, 1.162, 20.727], [9.685, 4.658, 20.524], [-0.137, 7.109, 18.042], [1.912, 8.164, 20.729], [4.436, 4.664, 20.54], [2.56, 1.184, 16.345], [9.641, 9.916, 22.476], [7.156, 1.159, 20.724], [1.839, 2.959, 14.19], [6.237, 6.2, 16.178], [4.358, 0.096, 16.249], [0.394, 8.139, 15.324], [0.704, 9.876, 17.838], [4.61, 6.367, 15.008], [7.354, 4.037, 9.975], [7.652, 2.62, 12.331], [10.04, 4.628, 15.694], [3.842, 4.31, 14.08], [9.58, 4.798, 18.1], [5.026, 5.567, 17.771], [9.733, 2.889, 11.536], [3.367, 0.902, 13.118], [0.958, 7.209, 12.818], [8.599, 8.131, 14.676]]}, "run_times": ["melt and quench of 2 cells with the learned potential PET-MAD, 64 runs (158 atoms): 1,985 to 5,179 s each on 4 vCPUs (AMD EPYC, Intel Xeon).", "r²SCAN relaxation, 127 runs (158 atoms): 90 to 595 s each on 16 vCPUs (AMD EPYC, Intel Xeon).", "HSE06 single point, 4 runs (158 atoms): 403 to 1,016 s each on 16 vCPUs (AMD EPYC, Intel Xeon)."]}